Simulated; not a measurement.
{"formula": "Sc5Ga3", "space_group": "P6_3/mcm", "property": "plasma frequency and Fermi velocity", "method": {"name": "r²SCAN", "program": "The DFT code and BoltzTraP2 26.3.1", "known_error": "In our tests on 28 metals, its plasma frequencies missed the measured ones by 13% in the median and were mostly too high, most of all in the magnets Fe and FeSn, at 1.7 and 2.6 times the measured."}, "notes": ["BoltzTraP2 interpolated the bands from 360 irreducible k-points. The sums over the Fermi surface are at 300 K, without spin–orbit coupling. The plasma frequency is Drude's, unscreened. All electrons are taken to have one mean free path λ, which isn't calculated. Correlations that make electrons heavier are left out.", "The remaining notes are on the crystal's structure and ground state.", "A real form can lie above another if it is made at high pressure or temperature. DFT can also misrank two forms, as r²SCAN puts rutile above anatase, and hcp Co above bcc."], "caution": "The crystal's structure or ground state is in some doubt; see the notes after the results.", "structure": {"cell": {"a": 8.079, "c": 5.944}, "sites": [["Sc", "4d", "1/3", "2/3", 0], ["Sc", "6g", 0.2449, 0, 0.25], ["Ga", "6g", 0.6028, 0, 0.25]], "relaxed_in": "r²SCAN", "starting_structure": "a calculated one from the Materials Project"}, "values": {"plasma_frequency_eV": 1.82, "rms_fermi_velocity_1e5_m_per_s": 1.55, "resistivity_times_mean_free_path_1e-16_ohm_m2": 26.1, "lowest_plasma_frequency_eV": 1.75, "highest_plasma_frequency_eV": 1.85, "resistivity_times_mean_free_path_along_best_axis_1e-16_ohm_m2": 24.4, "resistivity_times_mean_free_path_along_worst_axis_1e-16_ohm_m2": 27.1}, "ground_state": {"method": "r²SCAN", "program": "dft", "energy_above_hull_meV_per_atom": 19, "magnetic_order": "none"}, "notes_on_the_results": {"notes": ["The plasma frequency is 1.85 eV in the ab plane and 1.75 along c, with a root mean square of 1.82.", "The resistivity times λ is 27.1 × 10⁻¹⁶ Ω m² in the ab plane and 24.4 along c, with a harmonic mean of 26.1.", "The remaining notes are on the crystal's structure and ground state.", "Another structure of this formula, one from the Materials Project in space group C2/m, lies 10 meV per atom below the crystal."]}, "run_times": {"this_property": ["r²SCAN single point with band energies, 7 runs (16 atoms, 175 k-points): from 10 s (bands at 35 k-points) to 29 s (bands at 360 k-points) on 16 vCPUs (AMD EPYC), summing to 2.3 min.", "BoltzTraP2, band interpolation and Boltzmann transport, 4 runs (16 atoms): from 3 s (14 bands, 35 irreducible k-points) to 5 s (14 bands, 360 irreducible k-points) on 4 vCPUs (Intel Xeon), summing to 15 s.", "Together these used 38 vCPU-minutes."]}}